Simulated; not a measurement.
{"formula": "Na3Ce2(CO3)4F", "space_group": "P6_3/mmc", "property": "lattice thermal conductivity", "of": {"temperature_K": 300}, "method": {"name": "harmonic phonons by finite displacements in r²SCAN+U", "program": "Our DFT code for the forces and phonopy 4.13 for the interpolation, with our own scripts for the force constants and sums", "known_error": "In our tests of r²SCAN, 11 of 136 crystals with a measured structure had an imaginary mode, and in 7 crystals whose lowest mode was at 20i to 73i cm⁻¹, VASP's lay within 9 cm⁻¹ of it."}, "notes": ["The remaining notes are on the crystal's structure and ground state.", "In our tests on UO₂, CeO₂ and CeF₃, the gap in r²SCAN+U was about 1 to 3 eV too narrow (against the measured gaps in Chen and Kaltsoyannis, J. Phys. Chem. C 126, 11426, 2022; Lukens et al., Chemical Science, 2023; and Itoh et al., Journal of Luminescence, 2009).", "r²SCAN+U can choose the wrong magnetic order, or give one to a crystal that really has none."], "caution": "Some of these results are doubtful; see the notes after them.", "values": {"conductivity_W_per_m_K": null}, "structure": {"cell": {"a": 5.076, "c": 22.643}, "sites": [["Na", "2b", 0, 0, 0.25], ["Na", "4f", "1/3", "2/3", 0.5237], ["Ce", "4f", "1/3", "2/3", 0.1449], ["C", "4e", 0, 0, 0.0626], ["C", "4f", "1/3", "2/3", 0.6765], ["O", "12k", 0.1463, 0.2926, 0.0617], ["O", "12k", 0.1876, 0.3752, 0.6752], ["F", "2c", "1/3", "2/3", 0.25]], "relaxed_in": "r²SCAN+U (U = 1 eV on Ce)", "starting_structure": "a calculated one from the Materials Project"}, "ground_state": {"method": "r²SCAN+U", "program": "our DFT code", "energy_above_hull_meV_per_atom": 3, "magnetic_order": "ferromagnetic", "kind_of_order_is_decided_in_this_method": false}, "notes_on_the_results": {"notes": ["No conductivity was calculated, since the Boltzmann equation needs every phonon to be real.", "There are imaginary modes at 4 of the 4 wavevectors that were calculated. The lowest calculated mode is 100i cm⁻¹ at A. It has 100% of its kinetic energy on O, and moves the atoms mostly perpendicular to c. O moves furthest. So the crystal would distort at 0 K, unless zero-point motion prevents it. Heat can make such a structure stable, which harmonic phonons can't show.", "The remaining notes are on the crystal's structure and ground state.", "The magnetic order is undecided, since the lowest states are too close to rank with confidence."]}, "run_times": {"this_property": ["Our DFT code, r²SCAN+U single point, 70 runs (spin-polarised): from 65 s (44 atoms, 72 k-points) to 65 min (88 atoms, 36 k-points) on 16 vCPUs (AMD EPYC), summing to 33 h.", "Our DFT code, r²SCAN+U single point, with its SCF unconverged (88 atoms, 36 k-points, spin-polarised): 72 min on 16 vCPUs (AMD EPYC).", "Our DFT code, PBEsol+U single point, 2 runs (44 atoms, 25 k-points, spin-polarised): 36 to 55 s each on 4 vCPUs (AMD EPYC).", "Our DFT code, PBEsol+U single point (44 atoms, 128 k-points, spin-polarised): 25 s on 16 vCPUs (AMD EPYC).", "Our DFT code, PBEsol+U search for the lowest filling of the orbitals (44 atoms, 9 k-points, spin-polarised, light settings): 2.5 min on 4 vCPUs (AMD EPYC).", "Our DFT code, PBEsol+U relaxation (44 atoms, 25 k-points, spin-polarised, 9 steps): 1.9 min on 16 vCPUs (AMD EPYC).", "Our DFT code, PBEsol+U single point with band energies, 2 runs (44 atoms, 128 k-points, spin-polarised): 45 s (bands at 15 k-points) and 50 s (bands at 24 k-points) on 16 vCPUs (AMD EPYC).", "Our DFT code, PBEsol+U DFPT permittivity and Born charges with their ground state (44 atoms, 25 k-points, spin-polarised): 5.0 min on 16 vCPUs (AMD EPYC).", "phonopy, phonon spectrum and thermal properties from given force constants (44 atoms): 8 s on 4 vCPUs (AMD EPYC).", "phonopy, phonon density of states from given force constants (44 atoms): 3 s on 4 vCPUs (AMD EPYC).", "Together these used 557 vCPU-hours."]}}